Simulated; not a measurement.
{"formula": "CrFe", "space_group": "P4/nmm", "property": "magnetic ground state among collinear orders", "method": {"name": "r²SCAN", "program": "dft", "known_error": "On metals of V to Ni other than oxides and halides in our tests, it told rightly whether a magnet has a net moment or is an antiferromagnet in 82 of 96, made strong magnets' net moments 14% too large on average, and gave moments to 13 of 22 that have no magnetic order. Its competing phases and elements may have used any of our builds. Put on one zero, their energies agreed within 0.13 meV per atom in nine of ten, but about one magnetic run in fifty ended in another state."}, "notes": ["The moments are spins alone, and a site's is that within a sphere whose radius is about 0.4 of its atom's shortest bond.", "r²SCAN puts the magnetic metals Cr, Fe and Co too low in energy beside many of their compounds, so one that has been made can seem unstable, most of all where that element is among its competing phases.", "Plain r²SCAN's moments in the antiferromagnetic metals that we tested were about right where the measured ones are large, but 1 to 2 μB too high where those are about 2 μB or less. Plain r²SCAN also gives moments, small or large, to many metals that have no magnetic order."], "caution": "Some of these results are doubtful; see the notes after them.", "structure": {"origin_choice": 2, "cell": {"a": 2.922, "c": 5.789}, "sites": [["Cr", "2c", 0.25, 0.25, 0.1263], ["Fe", "2c", 0.25, 0.25, 0.6164]], "relaxed_in": "r²SCAN", "starting_structure": "a calculated one from the Alexandria database"}, "values": {"magnetic_order": "antiferromagnetic", "kind_of_order_is_decided_in_this_method": true, "net_moment_μB_per_formula_unit": 0.0, "site_moments_μB": {"Cr": [2.38, -2.38], "Fe": [2.72, -2.72]}, "list_of_orders": [{"order": "the ground state's order (spins opposed in none of the Fe–Fe pairs at 2.47 Å, all of the Cr–Cr pairs at 2.53 Å and all of the Cr–Fe pairs at 2.55 Å)", "energy_meV_per_magnetic_atom": -169}, {"order": "parallel spins on Fe with Cr opposed (0.3 μB on Cr)", "energy_meV_per_magnetic_atom": 0}, {"order": "Cr opposed to Fe (spins opposed in none of the Fe–Fe pairs at 2.47 Å, none of the Cr–Cr pairs at 2.53 Å and all of the Cr–Fe pairs at 2.55 Å) (1.5 μB on Cr)", "energy_meV_per_magnetic_atom": 7.3}, {"order": "spins opposed in all of the Fe–Fe pairs at 2.47 Å, all of the Cr–Cr pairs at 2.53 Å and all of the Cr–Fe pairs at 2.55 Å", "energy_meV_per_magnetic_atom": 100}]}, "measured": ["Measured on Fe0.5Cr0.5 (alloy, Im-3m): saturation moment per atom 0.93 μB (saturation magnetisation at 0 K)."], "ground_state": {"method": "r²SCAN", "program": "dft", "energy_above_hull_meV_per_atom": 152}, "notes_on_the_results": {"notes": ["By their coarse meshes of k-points, the list's energies can be several meV off.", "The crystal's relaxation began in space group P2_1/m with 4 atoms in the primitive cell, and ended within 0.03 Å of the higher symmetry of space group P4/nmm.", "Spins are parallel out to 2.47 Å, and opposed in all of the Cr–Cr pairs at 2.53 Å and in all of the Cr–Fe pairs at 2.55 Å.", "This is the lowest state found from 35 collinear starts. The list's distances and energies, per Cr or Fe atom, are from rougher runs with fewer k-points, on one structure close to the final one. With the two compared states relaxed and with the full k-points, this state lies 97 meV per Cr or Fe atom below the state whose large Fe spins are parallel. The list leaves out further states, from +148 up."]}}